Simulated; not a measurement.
{"formula": "Bi12CoO20", "space_group": "I23", "property": "piezoelectric response", "method": {"name": "r²SCAN+U (U = 2.3 eV on Co), from the Berry phases and stresses of strained cells, the Born charges and the vibrations at Γ, at 0 K, with those charges from Berry phases, and with the electronic permittivity in HSE06, in its magnetic order", "program": "dft", "known_error": "In our tests of r²SCAN on three crystals like wurtzite, d₃₃ was 2 to 20% from the measured one, and a soft crystal's coefficients, or those whose electrons' and atoms' parts largely cancel, can be much further off; none of those tests was on a magnet."}, "notes": ["Perturbation theory here doesn't take r²SCAN with spin, so the electronic permittivity, on which k² and g rest in part, is HSE06's. In our tests HSE06's electronic permittivity was 5% below the measured one in MnO, and 7 to 25% below PBEsol+U's in four oxides.", "The coefficients are the independent ones of one domain, in Voigt's notation, with x along a and y in the plane of a and b. e is for a held strain, and d for a free crystal. Both change sign in the inverted crystal.", "The values leave out spin–orbit coupling.", "The remaining notes are on the crystal's structure and ground state.", "In our tests on oxides, the gap in r²SCAN with a U missed measured ones by 0.5 eV on average, and was about as often too wide as too narrow.", "r²SCAN+U can choose the wrong magnetic order, or give one to a crystal that really has none."], "caution": "The crystal's structure or ground state is in some doubt; see the notes after the results.", "values": {"largest_longitudinal_e_C_per_m2": 1.42, "largest_longitudinal_d_pC_per_N": 30.1, "largest_shear_d_pC_per_N": 52.1, "size_of_hydrostatic_d_pC_per_N": 0.0, "largest_longitudinal_g_mV_m_per_N": 64.2, "largest_thickness_coupling_k2_percent": 5.1, "largest_shear_thickness_coupling_k2_percent": 13.7, "largest_clamped_film_e31f_C_per_m2": 1.72, "largest_harvesting_figure_GPa": 6.9, "e_C_per_m2": {"e14": -1.23}, "d_pC_per_N": {"d14": -52.1}, "elastic_constants_GPa": {"C11": 127, "C12": 29.6, "C44": 23.6}}, "structure": {"cell": {"a": 10.189}, "sites": [["Bi", "24f", 0.0164, 0.1765, 0.6817], ["Co", "2a", 0, 0, 0], ["O", "8c", 0.1023, 0.1023, 0.1023], ["O", "8c", 0.3043, 0.3043, 0.3043], ["O", "24f", 0.012, 0.3671, 0.2519]], "relaxed_in": "r²SCAN+U (U = 2.3 eV on Co)", "starting_structure": "a calculated one from the Materials Project"}, "ground_state": {"method": "r²SCAN+U", "program": "dft", "energy_above_hull_meV_per_atom": 14, "magnetic_order": "ferromagnetic", "kind_of_order_is_decided_in_this_method": false}, "notes_on_the_results": {"notes": ["The longitudinal e is largest in size along [111], at −1.42 C/m². Of that, −0.15 comes from the electrons with the atoms held, and −1.27 from the atoms' shifts.", "A plate's most nearly longitudinal thickness vibration has a coupling k² of up to 5.1%, with the plate's normal along [111]. Along it, the static permittivity with the cell held is 45.7, and the stiffness against stretching is 94 GPa. A shear thickness vibration's k² is up to 13.7%, with the normal along (x, y, z) = (0.71, 0.00, 0.71). Its motion is along (x, y, z) = (0.00, 1.00, 0.00), with an e of 1.23 C/m² in size and a stiffness at zero field of 23.6 GPa. The static permittivity along that normal is 45.7.", "In a film that its substrate holds in the plane, the transverse coefficient e₃₁,f, which is the charge on its faces for a stretch in the plane, is up to 1.72 C/m² in size, with the film's normal along (x, y, z) = (0.40, 0.40, 0.82). With that normal, e₃₁,f is +1.72 C/m² for a stretch along (x, y, z) = (0.71, −0.71, 0.00), against +0.53 for one across that. Of the +1.72, +0.18 comes from the electrons with the atoms held, and +1.54 from the atoms' shifts. The harvesting figure e₃₁,f²/ε is up to 6.9 GPa, with the normal along (x, y, z) = (0.40, 0.40, 0.82), where the film's relative permittivity is 48.8.", "In size, the largest longitudinal d is 30.1 pC/N, along [111]. The largest voltage coefficient g of a plate with electrodes on its faces, which is d over the free crystal's permittivity, both along its normal, is 64.2 mV m/N, along [111]. The largest shear coefficient of any cut is 52.1 pC/N in size, with the field along [001], and the shear in the plane normal to the field. The crystal isn't polar, so an equal pressure on all sides gives no polarisation.", "For comparison, the crystal was relaxed again and calculated wholly in PBEsol, with a U of 3.32 eV on Co. Its volume there is 2.3% smaller. Its gap on the k-mesh is then 0.93 eV. That gives a largest longitudinal e of 0.88 C/m² and d of 17.2 pC/N. That relaxation, and any run in PBEsol with phonons or Berry phases, count in this record's times, but not in its values.", "The remaining notes are on the crystal's structure and ground state.", "The magnetic order is undecided, since the lowest states are too close to rank with confidence. The spins lie 8.8 Å or more apart and hardly couple, so they would be paramagnetic at all but the lowest temperatures.", "The gap depends on the order: in r²SCAN+U and on the same k-points, another state, with opposed spins and no net moment, has a gap that is 0.12 eV wider."]}, "run_times": {"this_property": ["r²SCAN+U finite-difference Γ-point phonons with their ground state (33 atoms, 4×4×4 k-mesh, spin-polarised): 12 min on 16 vCPUs (AMD EPYC).", "r²SCAN+U single point with Berry-phase polarisation, 21 runs (33 atoms, spin-polarised): from 16 s (4×4×4 k-mesh) to 5.6 min (5×5×5 k-mesh) on 16 vCPUs, summing to 55 min.", "HSE06 single point (33 atoms, 3×3×3 k-mesh, spin-polarised): 3.8 min on 16 vCPUs (Intel Xeon).", "HSE06 DFPT permittivity and Born charges with their ground state (33 atoms, 3×3×3 k-mesh, further k-points of its own for the field's response, spin-polarised): 21 min on 32 vCPUs (Intel Xeon).", "PBEsol+U single point (33 atoms, 3×3×3 k-mesh, spin-polarised): 40 s on 4 vCPUs (Intel Xeon).", "PBEsol+U single point, 2 runs (33 atoms, spin-polarised): 38 s (128 k-points) and 41 s (5×5×5 k-mesh) on 16 vCPUs (Intel Xeon).", "PBEsol+U relaxation, 2 runs (33 atoms, spin-polarised): 20 s (32 k-points, 2 steps) and 36 s (3×3×3 k-mesh, 8 steps) on 16 vCPUs (Intel Xeon).", "PBEsol+U single point with band energies, 2 runs (33 atoms, 5×5×5 k-mesh, spin-polarised): 25 s (bands at 2 k-points) and 63 s (bands at 22 k-points) on 16 vCPUs (Intel Xeon).", "PBEsol+U DFPT Γ-point phonons, permittivity and Born charges with their ground state (33 atoms, 4×4×4 k-mesh, further k-points of its own for the field's response, spin-polarised): 14 min on 16 vCPUs (Intel Xeon).", "PBEsol+U single point with Berry-phase polarisation, 3 runs (33 atoms, 6×6×6 k-mesh, spin-polarised): 52 s to 3.5 min each on 16 vCPUs, summing to 7.8 min.", "Together these used 37 vCPU-hours."]}}